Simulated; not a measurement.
{"formula": "CaH2", "space_group": "Pnma", "property": "refractive index and optical absorption", "method": {"name": "r²SCAN by independent particles, moved to HSE06's gap, without excitons, local fields, phonons or spin–orbit coupling", "program": "our DFT code", "known_error": "In our tests on 54 crystals with direct gaps over 1.2 eV, it missed the refractive index measured below the gap by 3% on average, while Abbe numbers were about a quarter too high, and absorption near the edge was often only half the measured."}, "notes": ["Coordinates of k are in the reciprocal axes of the conventional cell.", "The remaining notes are on the crystal's structure and ground state.", "The gap in r²SCAN is typically 20 to 30% too narrow, by our tests."], "caution": "The crystal's structure or ground state is in some doubt; see the notes after the results.", "structure": {"cell": {"a": 5.888, "b": 3.555, "c": 6.759}, "sites": [["Ca", "4c", 0.2392, 0.25, 0.1111], ["H", "4c", 0.3557, 0.25, 0.4278], ["H", "4c", 0.4737, 0.25, 0.8238]], "relaxed_in": "r²SCAN", "starting_structure": "a measured one from the Crystallography Open Database"}, "values": {"refractive_index_at_long_wavelengths": 1.95, "electronic_permittivity": 3.8, "refractive_index_at_589_nm": 2.02, "refractive_index_at_589_nm_by_polarisation": {"along a": 2.01, "along b": 1.99, "along c": 2.04}, "birefringence_at_long_wavelengths": 0.039, "birefringence_at_589_nm": 0.051, "abbe_number": 20, "onset_of_direct_absorption_at_1_per_μm_eV": 4.87, "onset_above_band_gap_eV": 0.82, "onset_of_direct_absorption_at_10_per_μm_eV": 4.9, "direct_absorption_at_589_nm_per_μm": 0, "efficiency_of_an_ideal_solar_cell_0.5_μm_thick_by_direct_absorption_percent": 0.0}, "ground_state": {"method": "r²SCAN", "program": "our DFT code", "energy_above_hull_meV_per_atom": 0, "magnetic_order": "none"}, "notes_on_the_results": {"notes": ["Every transition is moved up by 0.65 eV, which makes the least direct gap 4.87 eV, as in HSE06. The band gap in HSE06 is 4.06 eV, and without phonons nothing is absorbed between the two.", "The transition across r²SCAN's least direct gap, at a point near k = (0.22, 0, 0.33), is allowed: its Kane energy 2|p|²/m is 2.04 eV, as a mean over polarisations (0.05 along a, 0.00 along b and 6.1 along c).", "Some polarisation reaches 1 per μm at 4.87 eV, and at 5.00 eV all of them do, a spread of 0.13 eV. By axis, it is first reached at 5.00 eV along a, 4.99 eV along b and 4.87 eV along c.", "Up to 12 eV, the mean ε₂, smoothed, has a peak of 8.1 at 6.2 eV.", "The onsets share the error of HSE06's gap. In our tests on crystals other than halides to which it gave 4 to 6 eV, HSE06 missed 14 measured band gaps by 0.4 eV on average, nearly always too narrow, and 28 edges of absorption by as much, either way.", "The remaining notes are on the crystal's structure and ground state.", "Only estimates put some other structures of this formula higher, so one may still be lower. They rest partly on a stored DFT result in VASP's r²SCAN, shifted by a fit to the scale of our DFT code's r²SCAN, and partly on a structure that a learned potential relaxed, and DFT didn't."]}, "run_times": {"this_property": ["Our DFT code, HSE06 single point with band energies (12 atoms, 54 k-points, bands at 8 k-points): 10 s on 16 vCPUs (Intel Xeon).", "Our DFT code, r²SCAN single point with independent-particle optics, 2 runs (12 atoms, 112 k-points): 8 s (1 k-point for the optics, 40 empty bands) and 1.8 min (53 empty bands) on 4 vCPUs (AMD EPYC).", "Together these used 10 vCPU-minutes."]}}